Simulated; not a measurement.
{"formula": "Zr2PdZn", "space_group": "I4/mmm", "property": "optical response and colour of a metal", "method": {"name": "r²SCAN", "program": "dft", "known_error": "In our tests on 21 metals, its reflectance near 633 nm missed the measured one by 4 percentage points in the median, but by 19 to 28 in copper, TiN and AuAl₂, and in an earlier test by 38 in VN."}, "notes": ["The spectrum is that of independent particles, without local fields or spin–orbit coupling. The free electrons' damping isn't calculated, but taken as 0.1 eV. The transitions between bands are smeared by 0.1 eV, and their lifetimes, which would smooth peaks and dips, are left out.", "A reflectance is a flat surface's at normal incidence, and the colour is that of its mirror reflection in daylight. They and ε are means over polarisations. The film is free-standing and has that mean ε, and the sunlight is AM1.5G. The sphere is far smaller than the wavelength, and a value for a range is a mean over photon energy.", "The lowest plasmon is taken as the first energy at which ε₁ rises through zero with an ε₂ under 2, or under 5 if that zero is sharp. The strongest peak of energy loss can lie far higher. Over 8 eV ε₁ often grazes zero, so the plasmon can be many eV wide, and another zero could have counted. Its energy hasn't been tested against measurement."], "values": {"unscreened_plasma_energy_of_free_electrons_eV": 5.99, "least_unscreened_plasma_energy_over_polarisations_eV": 5.54, "polarisation_of_plasmon_and_onset": "across c", "lowest_plasmon_eV": 13.96, "interband_onset_eV": null, "reflectance_percent": {"450 nm": 42, "550 nm": 53, "633 nm": 65, "650 nm": 66}, "permittivity_at_633_nm": {"ε1": -9.7, "ε2": 11}, "interband_ε2": {"0.5 eV": 97, "0.75 eV": 55, "1 eV": 31, "1.25 eV": 20, "1.5 eV": 16, "2 eV": 9.9, "3 eV": 11, "5 eV": 6.5}, "plasmonic_quality_−ε1/ε2_at_633_nm": 0.9, "colour_CIELAB": {"L*": 78, "a*": 6, "b*": 13, "C*": 14}, "sunlight_absorbed_by_an_opaque_piece_percent": 32, "daylight_through_a_10_nm_film_percent": 42, "width_of_hyperbolic_range_eV": 0.0, "absorption_of_a_small_sphere_in_water_um2_per_um3": {"400 to 700 nm": 23, "700 to 1350 nm": 4.3}, "mean_interband_ε2_from_800_to_2500_nm": 38}, "structure": {"cell": {"a": 4.266, "c": 8.028}, "sites": [["Zr", "4d", 0, 0.5, 0.25], ["Pd", "2a", 0, 0, 0], ["Zn", "2b", 0, 0, 0.5]], "relaxed_in": "r²SCAN", "starting_structure": "a calculated one from the Open Quantum Materials Database"}, "ground_state": {"method": "r²SCAN", "program": "dft", "energy_above_hull_meV_per_atom": 109, "magnetic_order": "none"}, "notes_on_the_results": {"notes": ["The free electrons' plasma energy is 5.99 eV (6.2 across c and 5.5 along c). The plasmon is given for light polarised across c, where the crystal conducts best. That polarisation's ε₁ first rises through zero at 2.75 eV, but with an ε₂ of 10 that is too damped to count as a plasmon. The lowest zero that is sharp, or has little loss, is the plasmon at 13.96 eV.", "Up to 8 eV, the mean ε₂ of the transitions between bands has local peaks of 12 at 3.9 eV and 8.3 at 6.4 eV. For light polarised across c, the ε₂ of the transitions between bands is already over 1 at 0.3 eV, the lowest energy that is looked at, so no onset is given. A clear window, in which it stays under 1 just above the plasmon, is looked for only where the plasmon lies under 5 eV.", "At 633 nm, by axis, ε is −12 + 12i across c and −4.6 + 7.6i along c. Depending on the polarisation, it reflects 70% across c and 54% along c, a contrast of 16 points.", "The absorption of a small sphere of it in water has no strong, clear peak between 0.5 and 5 eV, but rises to 76 μm² per μm³ by 5 eV. The sphere's plasmon needs ε₁ near −3.5 and a small ε₂.", "From 5.74 eV to 7.00 eV, ε₁ is negative for one polarisation and positive for another, and that is the widest of several such stretches. But to count as hyperbolic it has to be larger in size than ε₂ in both, and no such range is 0.05 eV wide. Within that stretch it comes nearest at 6.41 eV, where ε is −2.5 + 8.5i across c and 2.4 + 8.0i along c."]}, "run_times": {"this_property": ["r²SCAN single point with independent-particle optics (4 atoms, 800 k-points, 400-point k-mesh for the optics, 67 bands, k·p interpolation between the k-points): 35 s on 4 vCPUs (Intel Xeon)."]}}